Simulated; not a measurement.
{"formula": "Cs3Mn2I8", "space_group": "R-3m", "property": "electric field gradients and quadrupole couplings", "method": {"name": "r²SCAN+U+rVV10 (U = 1.7 eV on Mn)", "program": "dft", "known_error": "In our tests on 74 crystals, none a known magnet or with a U, 83 quadrupole couplings lay typically 10% from the measured ones, but small ones can be far off, and in four salts with nearly degenerate d orbitals Fe's Mössbauer splittings were mostly 1.6 to 3 times too large."}, "notes": ["The gradients are for atoms at rest. Vzz is the tensor's principal value of largest size. A coupling is the size of eQVzz/h, for the isotope's tabulated quadrupole moment Q (Stone, IAEA, INDC(NDS)-0833, 2021). A site's number counts its element's sites in the structure's order.", "Spin–orbit coupling is left out, which can move the gradients at and beside I. In our tests it moved some heavy elements' by next to nothing, and Bi's in Bi₂Se₃ by over half.", "The gradients are those of the magnetic state, whose order, uneven filling of the orbitals or slight distortion can give a site a gradient or an asymmetry that the structure's symmetry forbids. Where it makes a site's atoms differ, the largest is given. An NQR line leaves out the hyperfine field of that order, which would split it.", "The remaining notes are on the crystal's structure and ground state.", "r²SCAN+U+rVV10 can choose the wrong magnetic order, or give one to a crystal that really has none."], "caution": "Some of these results are doubtful; see the notes after them.", "structure": {"cell": {"a": 8.031, "c": 32.148}, "sites": [["Cs", "3a", 0, 0, 0], ["Cs", "6c", 0, 0, 0.2061], ["Mn", "6c", 0, 0, 0.4031], ["I", "6c", 0, 0, 0.3206], ["I", "18h", 0.1592, 0.8408, 0.1046]], "relaxed_in": "r²SCAN+U+rVV10 (U = 1.7 eV on Mn)", "starting_structure": "a calculated one from the Alexandria database"}, "values": {"sites": {"Cs1": {"Vzz_1e21_V_per_m2": -4.2, "asymmetry": 0.0, "isotope": "133Cs", "quadrupole_coupling_size_MHz": 0.349, "highest_NQR_line_MHz": 0.075}, "Cs2": {"Vzz_1e21_V_per_m2": -1.26, "asymmetry": 0.0, "isotope": "133Cs", "quadrupole_coupling_size_MHz": 0.105, "highest_NQR_line_MHz": 0.022}, "Mn": {"Vzz_1e21_V_per_m2": -2.57, "asymmetry": 0.0, "isotope": "55Mn", "quadrupole_coupling_size_MHz": 20.5, "highest_NQR_line_MHz": 6.15}, "I1": {"Vzz_1e21_V_per_m2": 21.0, "asymmetry": 0.0, "Vzz_axis": "along c (towards a neighbouring Mn)", "isotope": "127I", "quadrupole_coupling_size_MHz": 349, "highest_NQR_line_MHz": 105}, "I2": {"Vzz_1e21_V_per_m2": 28.2, "asymmetry": 0.18, "Vzz_axis": "towards a neighbouring Mn", "isotope": "127I", "quadrupole_coupling_size_MHz": 469, "highest_NQR_line_MHz": 140}}}, "ground_state": {"method": "r²SCAN+U+rVV10", "program": "dft", "energy_above_hull_meV_per_atom": 76, "magnetic_order": "ferromagnetic", "kind_of_order_is_decided_in_this_method": false}, "notes_on_the_results": {"notes": ["By Löwdin's projections, I1's p orbital along the axis of Vzz holds 1.73 electrons, and the two across it 1.89 each on average; I2's p orbital along the axis of Vzz holds 1.69 electrons, and the two across it 1.85 each on average. These counts move charge from anions to cations, so they compare only between sites with like neighbours, and to about 0.03 electron. In our tests an imbalance of under 0.2 electron followed the gradient poorly.", "At Cs1, Cs2 and Mn, a coarser mesh of k-points may change the gradient by up to a quarter, or by 0.04 × 10²¹ V/m² where it is small.", "The remaining notes are on the crystal's structure and ground state.", "The magnetic order is undecided, since the lowest states are too close to rank with confidence.", "The Mn ions lie on a symmetry axis and, by a rough count from the net moment, may have their d level partly filled. Uniform strains that split it led to no clearly lower state, but no run started from a Jahn–Teller distortion that alternates from ion to ion. So r²SCAN+U+rVV10 could have missed a gap that needs such a distortion, or an order of the orbitals or charges.", "The electrons with a U may settle in several states, and this is the lowest that a search found in this cell.", "The crystal comes out as a metal with its U, which suits insulators: a U favours moments, and an order of charges or orbitals that would open a gap can be missed.", "Spin–orbit coupling takes the ground state's density of states at the Fermi level from 0.54 to 0.41 per eV per atom."]}, "run_times": {"this_property": ["r²SCAN+U+rVV10 single point with electric field gradients, 2 runs (13 atoms, spin-polarised): 35 s (196 k-points) and 73 s (320 k-points) on 16 vCPUs (AMD EPYC).", "r²SCAN+U+rVV10 single point (13 atoms, 196 k-points, spin-polarised): 2.6 min on 16 vCPUs (Intel Xeon).", "Together these used 71 vCPU-minutes."]}}